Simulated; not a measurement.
{"series": "A film of a tetragonal (P4mm) perovskite-type crystal (001), 17 cation planes thick, ending in BO₂, at the polar bulk's lattice, between Au(001) electrodes", "what_changes": "the film", "about": "These values are gathered from the members' own records, and the series may have further members that aren't given here. A pair of members is compared in the methods that have both. The methods disagree on it if two put it in opposite orders, each by more than any stated margin, and it's otherwise too close to tell if one is within that margin. Signs are counted likewise. A percentage is null where the mean size is within the margin. Agreement between methods doesn't show that they're right.", "quantities": [{"quantity": "the upward polarisation in the film's middle, as a share of the bulk's at the same strain, after relaxing from the upward state", "methods_and_checks": ["Each is a shorted, periodic stack at 0 K, relaxed in r²SCAN+rVV10 in VASP from one domain, with interfaces that the learned potential PET-MAD proposed. The other methods are single points on that structure. The electrodes are strained onto the film, by amounts and in cells that can differ between members. An alloy is one ordered arrangement. A stack with an electrode of pure Fe, Co or Ni has collinear spin, and any other has no spin, even if it's magnetic. The barriers' changes on switching also miss our mark. Eight are a mean of 0.7 eV (130%) from measured ones, which is worse than guessing no change. SrRuO₃'s screening length on BaTiO₃ is 2.1 and 3.4 times two measured ones. An electrode twice as thick moved two stacks' changes by 0.05 eV (14 and 10%). Faces of nearly the same energy can have very different barriers, and the search can miss a lower one. Between HfO₂, Hf₀.₅Zr₀.₅O₂ and ZrO₂ on one electrode, beyond the usual shift between those films, 30% of the barriers differed by over 0.25 eV (14% of their mean), and the worst by 2.5 eV, which can reverse the change on switching. So such a difference may come from the face that was found, and not from the film or electrode."], "members": [{"member": "BaTiO₃", "note": "Its cell has 16 Å², with an electrode strained by up to 4%. Polarised upwards: Its polar displacements reverse part of the way across, and point inwards on both sides, so its polarisation and field are only means over two opposed domains. It has doubts on the k-mesh. ", "r²SCAN+rVV10": 0.27}, {"member": "KNbO₃", "note": "Its cell has 16 Å², with an electrode strained by up to 3%. Polarised upwards: Its polar displacements reverse part of the way across, and point inwards on both sides, so its polarisation and field are only means over two opposed domains. It has doubts on the k-mesh and a rough line-up. ", "r²SCAN+rVV10": 0.38}, {"member": "PbTiO₃", "note": "Its cell has 15 Å², with an electrode strained by up to 6%. It has doubts on the k-mesh and carriers that may spill into the film in r²SCAN+rVV10.", "r²SCAN+rVV10": 0.82}, {"member": "PbZr₀.₅Ti₀.₅O₃", "note": "Its cell has 32 Å², with an electrode strained by up to 3%. It has doubts on the k-mesh.", "r²SCAN+rVV10": 0.89}]}, {"quantity": "the electron barrier at the top electrode, with the polarisation pointing towards it, with HSE06's band edges, in eV", "methods_and_checks": ["Each is a shorted, periodic stack at 0 K, relaxed in r²SCAN+rVV10 in VASP from one domain, with interfaces that the learned potential PET-MAD proposed. The other methods are single points on that structure. The electrodes are strained onto the film, by amounts and in cells that can differ between members. An alloy is one ordered arrangement. A stack with an electrode of pure Fe, Co or Ni has collinear spin, and any other has no spin, even if it's magnetic. A barrier is the distance from the Fermi level to the film's band edge, extrapolated to its outermost cations along the straight line of the electrostatic potential at its middle's atoms, whose slope is the field. In a polar (001) fluorite that line is fitted with a tail from each face, which falls to 31% a plane, so its field is the one that the middle would have without the faces' distortions. The values with HSE06's edges are r²SCAN+rVV10's, moved by HSE06's shift of the edge in the film's bulk, so for one bulk their changes are r²SCAN+rVV10's own. These ideal interfaces miss our marks against measured ones, which are rough, oxidised and full of defects. Our 52 barriers with HSE06's edges are a mean of 0.6 eV (28%) off, counting three that we couldn't calculate as wholly wrong, and their changes between electrodes 0.47 eV (94%), with 71% of signs right. In GaN the Fermi level always came out too near the valence band, by up to 1.2 eV. In our own tests, HSE06 in the whole stack differed from its edges alone by a mean of 0.15 eV, and by up to 0.7 (25%). An electrode twice as thick moved two stacks' barriers by up to 0.07 eV (3%), and Quantum ESPRESSO matched VASP's PBEsol barriers to a mean of 0.01 eV (under 1%). Faces of nearly the same energy can have very different barriers, and the search can miss a lower one. Between HfO₂, Hf₀.₅Zr₀.₅O₂ and ZrO₂ on one electrode, beyond the usual shift between those films, 30% of the barriers differed by over 0.25 eV (14% of their mean), and the worst by 2.5 eV, which can reverse the change on switching. So such a difference may come from the face that was found, and not from the film or electrode."], "members": [{"member": "PbTiO₃", "note": "Its cell has 15 Å², with an electrode strained by up to 6%. It has doubts on the k-mesh and carriers that may spill into the film in r²SCAN+rVV10.", "HSE06's edges on r²SCAN+rVV10's line-up": 0.79}, {"member": "PbZr₀.₅Ti₀.₅O₃", "note": "Its cell has 32 Å², with an electrode strained by up to 3%. It has doubts on the k-mesh.", "HSE06's edges on r²SCAN+rVV10's line-up": 1.14}]}, {"quantity": "the electron barrier at the top electrode, with the polarisation pointing towards it, in eV", "methods_and_checks": ["Each is a shorted, periodic stack at 0 K, relaxed in r²SCAN+rVV10 in VASP from one domain, with interfaces that the learned potential PET-MAD proposed. The other methods are single points on that structure. The electrodes are strained onto the film, by amounts and in cells that can differ between members. An alloy is one ordered arrangement. A stack with an electrode of pure Fe, Co or Ni has collinear spin, and any other has no spin, even if it's magnetic. A barrier is the distance from the Fermi level to the film's band edge, extrapolated to its outermost cations along the straight line of the electrostatic potential at its middle's atoms, whose slope is the field. In a polar (001) fluorite that line is fitted with a tail from each face, which falls to 31% a plane, so its field is the one that the middle would have without the faces' distortions. These ideal interfaces miss our marks against measured ones, which are rough, oxidised and full of defects. Our 52 barriers with HSE06's edges are a mean of 0.6 eV (28%) off, counting three that we couldn't calculate as wholly wrong, and their changes between electrodes 0.47 eV (94%), with 71% of signs right. In GaN the Fermi level always came out too near the valence band, by up to 1.2 eV. In our own tests, HSE06 in the whole stack differed from its edges alone by a mean of 0.15 eV, and by up to 0.7 (25%). An electrode twice as thick moved two stacks' barriers by up to 0.07 eV (3%), and Quantum ESPRESSO matched VASP's PBEsol barriers to a mean of 0.01 eV (under 1%). Faces of nearly the same energy can have very different barriers, and the search can miss a lower one. Between HfO₂, Hf₀.₅Zr₀.₅O₂ and ZrO₂ on one electrode, beyond the usual shift between those films, 30% of the barriers differed by over 0.25 eV (14% of their mean), and the worst by 2.5 eV, which can reverse the change on switching. So such a difference may come from the face that was found, and not from the film or electrode."], "members": [{"member": "PbTiO₃", "note": "Its cell has 15 Å², with an electrode strained by up to 6%. It has doubts on the k-mesh and carriers that may spill into the film in r²SCAN+rVV10.", "r²SCAN+rVV10": 0.27, "PBEsol": 0.13, "LDA": 0.09, "RPBE": 0.16, "TASK": 0.37}, {"member": "PbZr₀.₅Ti₀.₅O₃", "note": "Its cell has 32 Å², with an electrode strained by up to 3%. It has doubts on the k-mesh.", "r²SCAN+rVV10": 0.83, "PBEsol": 0.62, "LDA": 0.57, "RPBE": 0.65, "TASK": 0.99}], "agreement": {"margin": 0.05, "all methods": {"on_each_member's_sign": {"agree": 2, "disagree": 0}, "on_each_pair's_order": {"agree": 1, "disagree": 0}}, "PBEsol against r²SCAN+rVV10": {"on_each_member's_sign": {"agree": 2, "disagree": 0}, "on_each_pair's_order": {"agree": 1, "disagree": 0}, "mean_difference": -0.175, "mean_absolute_difference_as_percent_of_the_mean_size": 31.8, "mean_absolute_difference_in_changes_between_members_as_percent_of_their_mean_size": 12.5}, "LDA against r²SCAN+rVV10": {"on_each_member's_sign": {"agree": 2, "disagree": 0}, "on_each_pair's_order": {"agree": 1, "disagree": 0}, "mean_difference": -0.22, "mean_absolute_difference_as_percent_of_the_mean_size": 40.0, "mean_absolute_difference_in_changes_between_members_as_percent_of_their_mean_size": 14.3}, "RPBE against r²SCAN+rVV10": {"on_each_member's_sign": {"agree": 2, "disagree": 0}, "on_each_pair's_order": {"agree": 1, "disagree": 0}, "mean_difference": -0.145, "mean_absolute_difference_as_percent_of_the_mean_size": 26.4, "mean_absolute_difference_in_changes_between_members_as_percent_of_their_mean_size": 12.5}, "TASK against r²SCAN+rVV10": {"on_each_member's_sign": {"agree": 2, "disagree": 0}, "on_each_pair's_order": {"agree": 1, "disagree": 0}, "mean_difference": 0.13, "mean_absolute_difference_as_percent_of_the_mean_size": 23.6, "mean_absolute_difference_in_changes_between_members_as_percent_of_their_mean_size": 10.7}}}, {"quantity": "the electron barrier at the top electrode, with the polarisation pointing away from it, with HSE06's band edges, in eV", "methods_and_checks": ["Each is a shorted, periodic stack at 0 K, relaxed in r²SCAN+rVV10 in VASP from one domain, with interfaces that the learned potential PET-MAD proposed. The other methods are single points on that structure. The electrodes are strained onto the film, by amounts and in cells that can differ between members. An alloy is one ordered arrangement. A stack with an electrode of pure Fe, Co or Ni has collinear spin, and any other has no spin, even if it's magnetic. A barrier is the distance from the Fermi level to the film's band edge, extrapolated to its outermost cations along the straight line of the electrostatic potential at its middle's atoms, whose slope is the field. In a polar (001) fluorite that line is fitted with a tail from each face, which falls to 31% a plane, so its field is the one that the middle would have without the faces' distortions. The values with HSE06's edges are r²SCAN+rVV10's, moved by HSE06's shift of the edge in the film's bulk, so for one bulk their changes are r²SCAN+rVV10's own. These ideal interfaces miss our marks against measured ones, which are rough, oxidised and full of defects. Our 52 barriers with HSE06's edges are a mean of 0.6 eV (28%) off, counting three that we couldn't calculate as wholly wrong, and their changes between electrodes 0.47 eV (94%), with 71% of signs right. In GaN the Fermi level always came out too near the valence band, by up to 1.2 eV. In our own tests, HSE06 in the whole stack differed from its edges alone by a mean of 0.15 eV, and by up to 0.7 (25%). An electrode twice as thick moved two stacks' barriers by up to 0.07 eV (3%), and Quantum ESPRESSO matched VASP's PBEsol barriers to a mean of 0.01 eV (under 1%). Faces of nearly the same energy can have very different barriers, and the search can miss a lower one. Between HfO₂, Hf₀.₅Zr₀.₅O₂ and ZrO₂ on one electrode, beyond the usual shift between those films, 30% of the barriers differed by over 0.25 eV (14% of their mean), and the worst by 2.5 eV, which can reverse the change on switching. So such a difference may come from the face that was found, and not from the film or electrode."], "members": [{"member": "PbTiO₃", "note": "Its cell has 15 Å², with an electrode strained by up to 6%. It has doubts on the k-mesh and carriers that may spill into the film in r²SCAN+rVV10.", "HSE06's edges on r²SCAN+rVV10's line-up": 1.69}, {"member": "PbZr₀.₅Ti₀.₅O₃", "note": "Its cell has 32 Å², with an electrode strained by up to 3%. It has doubts on the k-mesh.", "HSE06's edges on r²SCAN+rVV10's line-up": 2.36}]}, {"quantity": "the electron barrier at the top electrode, with the polarisation pointing away from it, in eV", "methods_and_checks": ["Each is a shorted, periodic stack at 0 K, relaxed in r²SCAN+rVV10 in VASP from one domain, with interfaces that the learned potential PET-MAD proposed. The other methods are single points on that structure. The electrodes are strained onto the film, by amounts and in cells that can differ between members. An alloy is one ordered arrangement. A stack with an electrode of pure Fe, Co or Ni has collinear spin, and any other has no spin, even if it's magnetic. A barrier is the distance from the Fermi level to the film's band edge, extrapolated to its outermost cations along the straight line of the electrostatic potential at its middle's atoms, whose slope is the field. In a polar (001) fluorite that line is fitted with a tail from each face, which falls to 31% a plane, so its field is the one that the middle would have without the faces' distortions. These ideal interfaces miss our marks against measured ones, which are rough, oxidised and full of defects. Our 52 barriers with HSE06's edges are a mean of 0.6 eV (28%) off, counting three that we couldn't calculate as wholly wrong, and their changes between electrodes 0.47 eV (94%), with 71% of signs right. In GaN the Fermi level always came out too near the valence band, by up to 1.2 eV. In our own tests, HSE06 in the whole stack differed from its edges alone by a mean of 0.15 eV, and by up to 0.7 (25%). An electrode twice as thick moved two stacks' barriers by up to 0.07 eV (3%), and Quantum ESPRESSO matched VASP's PBEsol barriers to a mean of 0.01 eV (under 1%). Faces of nearly the same energy can have very different barriers, and the search can miss a lower one. Between HfO₂, Hf₀.₅Zr₀.₅O₂ and ZrO₂ on one electrode, beyond the usual shift between those films, 30% of the barriers differed by over 0.25 eV (14% of their mean), and the worst by 2.5 eV, which can reverse the change on switching. So such a difference may come from the face that was found, and not from the film or electrode."], "members": [{"member": "PbTiO₃", "note": "Its cell has 15 Å², with an electrode strained by up to 6%. It has doubts on the k-mesh and carriers that may spill into the film in r²SCAN+rVV10.", "r²SCAN+rVV10": 1.17, "PBEsol": 0.96, "LDA": 0.91, "RPBE": 1.01, "TASK": 1.43}, {"member": "PbZr₀.₅Ti₀.₅O₃", "note": "Its cell has 32 Å², with an electrode strained by up to 3%. It has doubts on the k-mesh.", "r²SCAN+rVV10": 2.05, "PBEsol": 1.75, "LDA": 1.7, "RPBE": 1.81, "TASK": 2.39}], "agreement": {"margin": 0.05, "all methods": {"on_each_member's_sign": {"agree": 2, "disagree": 0}, "on_each_pair's_order": {"agree": 1, "disagree": 0}}, "PBEsol against r²SCAN+rVV10": {"on_each_member's_sign": {"agree": 2, "disagree": 0}, "on_each_pair's_order": {"agree": 1, "disagree": 0}, "mean_difference": -0.255, "mean_absolute_difference_as_percent_of_the_mean_size": 15.8, "mean_absolute_difference_in_changes_between_members_as_percent_of_their_mean_size": 10.2}, "LDA against r²SCAN+rVV10": {"on_each_member's_sign": {"agree": 2, "disagree": 0}, "on_each_pair's_order": {"agree": 1, "disagree": 0}, "mean_difference": -0.305, "mean_absolute_difference_as_percent_of_the_mean_size": 18.9, "mean_absolute_difference_in_changes_between_members_as_percent_of_their_mean_size": 10.2}, "RPBE against r²SCAN+rVV10": {"on_each_member's_sign": {"agree": 2, "disagree": 0}, "on_each_pair's_order": {"agree": 1, "disagree": 0}, "mean_difference": -0.2, "mean_absolute_difference_as_percent_of_the_mean_size": 12.4, "mean_absolute_difference_in_changes_between_members_as_percent_of_their_mean_size": 9.1}, "TASK against r²SCAN+rVV10": {"on_each_member's_sign": {"agree": 2, "disagree": 0}, "on_each_pair's_order": {"agree": 1, "disagree": 0}, "mean_difference": 0.3, "mean_absolute_difference_as_percent_of_the_mean_size": 18.6, "mean_absolute_difference_in_changes_between_members_as_percent_of_their_mean_size": 9.1}}}, {"quantity": "the top electrode's electron barrier with the polarisation pointing away from it, less that with it pointing towards it, in eV", "methods_and_checks": ["Each is a shorted, periodic stack at 0 K, relaxed in r²SCAN+rVV10 in VASP from one domain, with interfaces that the learned potential PET-MAD proposed. The other methods are single points on that structure. The electrodes are strained onto the film, by amounts and in cells that can differ between members. An alloy is one ordered arrangement. A stack with an electrode of pure Fe, Co or Ni has collinear spin, and any other has no spin, even if it's magnetic. A barrier is the distance from the Fermi level to the film's band edge, extrapolated to its outermost cations along the straight line of the electrostatic potential at its middle's atoms, whose slope is the field. In a polar (001) fluorite that line is fitted with a tail from each face, which falls to 31% a plane, so its field is the one that the middle would have without the faces' distortions. A cubic electrode on a perovskite starts from one registry in both polarities, and otherwise each polarity has its own lowest interfaces. A change in their bonding can outweigh the imperfect screening, and reverse the sign. The barriers' changes on switching also miss our mark. Eight are a mean of 0.7 eV (130%) from measured ones, which is worse than guessing no change. SrRuO₃'s screening length on BaTiO₃ is 2.1 and 3.4 times two measured ones. An electrode twice as thick moved two stacks' changes by 0.05 eV (14 and 10%). Faces of nearly the same energy can have very different barriers, and the search can miss a lower one. Between HfO₂, Hf₀.₅Zr₀.₅O₂ and ZrO₂ on one electrode, beyond the usual shift between those films, 30% of the barriers differed by over 0.25 eV (14% of their mean), and the worst by 2.5 eV, which can reverse the change on switching. So such a difference may come from the face that was found, and not from the film or electrode."], "members": [{"member": "PbTiO₃", "note": "Its cell has 15 Å², with an electrode strained by up to 6%. It has doubts on the k-mesh and carriers that may spill into the film in r²SCAN+rVV10.", "r²SCAN+rVV10": 0.9, "PBEsol": 0.83, "LDA": 0.82, "RPBE": 0.85, "TASK": 1.06}, {"member": "PbZr₀.₅Ti₀.₅O₃", "note": "Its cell has 32 Å², with an electrode strained by up to 3%. It has doubts on the k-mesh.", "r²SCAN+rVV10": 1.22, "PBEsol": 1.13, "LDA": 1.13, "RPBE": 1.16, "TASK": 1.4}], "agreement": {"margin": 0.05, "all methods": {"on_each_member's_sign": {"agree": 2, "disagree": 0}, "on_each_pair's_order": {"agree": 1, "disagree": 0}}, "PBEsol against r²SCAN+rVV10": {"on_each_member's_sign": {"agree": 2, "disagree": 0}, "on_each_pair's_order": {"agree": 1, "disagree": 0}, "mean_difference": -0.08, "mean_absolute_difference_as_percent_of_the_mean_size": 7.5, "mean_absolute_difference_in_changes_between_members_as_percent_of_their_mean_size": 6.3}, "LDA against r²SCAN+rVV10": {"on_each_member's_sign": {"agree": 2, "disagree": 0}, "on_each_pair's_order": {"agree": 1, "disagree": 0}, "mean_difference": -0.085, "mean_absolute_difference_as_percent_of_the_mean_size": 8.0, "mean_absolute_difference_in_changes_between_members_as_percent_of_their_mean_size": 3.1}, "RPBE against r²SCAN+rVV10": {"on_each_member's_sign": {"agree": 2, "disagree": 0}, "on_each_pair's_order": {"agree": 1, "disagree": 0}, "mean_difference": -0.055, "mean_absolute_difference_as_percent_of_the_mean_size": 5.2, "mean_absolute_difference_in_changes_between_members_as_percent_of_their_mean_size": 3.1}, "TASK against r²SCAN+rVV10": {"on_each_member's_sign": {"agree": 2, "disagree": 0}, "on_each_pair's_order": {"agree": 1, "disagree": 0}, "mean_difference": 0.17, "mean_absolute_difference_as_percent_of_the_mean_size": 16.0, "mean_absolute_difference_in_changes_between_members_as_percent_of_their_mean_size": 6.2}}}, {"quantity": "the top electrode's effective screening length, in Å", "methods_and_checks": ["Each is a shorted, periodic stack at 0 K, relaxed in r²SCAN+rVV10 in VASP from one domain, with interfaces that the learned potential PET-MAD proposed. The other methods are single points on that structure. The electrodes are strained onto the film, by amounts and in cells that can differ between members. An alloy is one ordered arrangement. A stack with an electrode of pure Fe, Co or Ni has collinear spin, and any other has no spin, even if it's magnetic. A barrier is the distance from the Fermi level to the film's band edge, extrapolated to its outermost cations along the straight line of the electrostatic potential at its middle's atoms, whose slope is the field. In a polar (001) fluorite that line is fitted with a tail from each face, which falls to 31% a plane, so its field is the one that the middle would have without the faces' distortions. The effective screening length is ε₀ times the barrier's change on switching, over the displacement field's. A cubic electrode on a perovskite starts from one registry in both polarities, and otherwise each polarity has its own lowest interfaces. A change in their bonding can outweigh the imperfect screening, and reverse the sign. The barriers' changes on switching also miss our mark. Eight are a mean of 0.7 eV (130%) from measured ones, which is worse than guessing no change. SrRuO₃'s screening length on BaTiO₃ is 2.1 and 3.4 times two measured ones. An electrode twice as thick moved two stacks' changes by 0.05 eV (14 and 10%). Faces of nearly the same energy can have very different barriers, and the search can miss a lower one. Between HfO₂, Hf₀.₅Zr₀.₅O₂ and ZrO₂ on one electrode, beyond the usual shift between those films, 30% of the barriers differed by over 0.25 eV (14% of their mean), and the worst by 2.5 eV, which can reverse the change on switching. So such a difference may come from the face that was found, and not from the film or electrode."], "members": [{"member": "PbTiO₃", "note": "Its cell has 15 Å², with an electrode strained by up to 6%. It has doubts on the k-mesh and carriers that may spill into the film in r²SCAN+rVV10.", "r²SCAN+rVV10": 0.054}, {"member": "PbZr₀.₅Ti₀.₅O₃", "note": "Its cell has 32 Å², with an electrode strained by up to 3%. It has doubts on the k-mesh.", "r²SCAN+rVV10": 0.073}]}, {"quantity": "the field along the polarisation, in MV/cm", "methods_and_checks": ["Each is a shorted, periodic stack at 0 K, relaxed in r²SCAN+rVV10 in VASP from one domain, with interfaces that the learned potential PET-MAD proposed. The other methods are single points on that structure. The electrodes are strained onto the film, by amounts and in cells that can differ between members. An alloy is one ordered arrangement. A stack with an electrode of pure Fe, Co or Ni has collinear spin, and any other has no spin, even if it's magnetic. A barrier is the distance from the Fermi level to the film's band edge, extrapolated to its outermost cations along the straight line of the electrostatic potential at its middle's atoms, whose slope is the field. In a polar (001) fluorite that line is fitted with a tail from each face, which falls to 31% a plane, so its field is the one that the middle would have without the faces' distortions. A cubic electrode on a perovskite starts from one registry in both polarities, and otherwise each polarity has its own lowest interfaces. A change in their bonding can outweigh the imperfect screening, and reverse the sign. The barriers' changes on switching also miss our mark. Eight are a mean of 0.7 eV (130%) from measured ones, which is worse than guessing no change. SrRuO₃'s screening length on BaTiO₃ is 2.1 and 3.4 times two measured ones. An electrode twice as thick moved two stacks' changes by 0.05 eV (14 and 10%). Faces of nearly the same energy can have very different barriers, and the search can miss a lower one. Between HfO₂, Hf₀.₅Zr₀.₅O₂ and ZrO₂ on one electrode, beyond the usual shift between those films, 30% of the barriers differed by over 0.25 eV (14% of their mean), and the worst by 2.5 eV, which can reverse the change on switching. So such a difference may come from the face that was found, and not from the film or electrode."], "members": [{"member": "PbTiO₃", "note": "Its cell has 15 Å², with an electrode strained by up to 6%. It has doubts on the k-mesh and carriers that may spill into the film in r²SCAN+rVV10.", "r²SCAN+rVV10": -2.76, "PBEsol": -2.56, "LDA": -2.5, "RPBE": -2.59, "TASK": -3.25}, {"member": "PbZr₀.₅Ti₀.₅O₃", "note": "Its cell has 32 Å², with an electrode strained by up to 3%. It has doubts on the k-mesh.", "r²SCAN+rVV10": -3.62, "PBEsol": -3.36, "LDA": -3.36, "RPBE": -3.44, "TASK": -4.16}], "agreement": {"margin": 0.3, "all methods": {"on_each_member's_sign": {"agree": 2, "disagree": 0}, "on_each_pair's_order": {"agree": 1, "disagree": 0}}, "PBEsol against r²SCAN+rVV10": {"on_each_member's_sign": {"agree": 2, "disagree": 0}, "on_each_pair's_order": {"agree": 1, "disagree": 0}, "mean_difference": 0.23, "mean_absolute_difference_as_percent_of_the_mean_size": 7.2, "mean_absolute_difference_in_changes_between_members_as_percent_of_their_mean_size": 7.0}, "LDA against r²SCAN+rVV10": {"on_each_member's_sign": {"agree": 2, "disagree": 0}, "on_each_pair's_order": {"agree": 1, "disagree": 0}, "mean_difference": 0.26, "mean_absolute_difference_as_percent_of_the_mean_size": 8.2, "mean_absolute_difference_in_changes_between_members_as_percent_of_their_mean_size": 0.0}, "RPBE against r²SCAN+rVV10": {"on_each_member's_sign": {"agree": 2, "disagree": 0}, "on_each_pair's_order": {"agree": 1, "disagree": 0}, "mean_difference": 0.175, "mean_absolute_difference_as_percent_of_the_mean_size": 5.5, "mean_absolute_difference_in_changes_between_members_as_percent_of_their_mean_size": 1.2}, "TASK against r²SCAN+rVV10": {"on_each_member's_sign": {"agree": 2, "disagree": 0}, "on_each_pair's_order": {"agree": 1, "disagree": 0}, "mean_difference": -0.515, "mean_absolute_difference_as_percent_of_the_mean_size": 16.1, "mean_absolute_difference_in_changes_between_members_as_percent_of_their_mean_size": 5.8}}}]}